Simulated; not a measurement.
{"formula": "Ta3RhAl2C", "space_group": "Fd-3m", "property": "electric field gradients and quadrupole couplings", "method": {"name": "r²SCAN", "program": "dft", "known_error": "In our tests on 74 crystals, 83 quadrupole couplings of various elements lay typically 10% from the measured ones, and within 25% four times in five, though small ones can be far off."}, "notes": ["The gradients are for atoms at rest. Vzz is the tensor's principal value of largest size. A coupling is the size of eQVzz/h, for the isotope's tabulated quadrupole moment Q (Stone, IAEA, INDC(NDS)-0833, 2021).", "Spin–orbit coupling is left out, which can move the gradients at and beside Ta. In our tests it moved some heavy elements' by next to nothing, and Bi's in Bi₂Se₃ by over half."], "caution": "Some of these results are doubtful; see the notes after them.", "values": {"sites": {"Ta": {"Vzz_1e21_V_per_m2": -22.4, "asymmetry": 0.27, "isotope": "181Ta", "quadrupole_coupling_size_MHz": 1715, "highest_NQR_line_MHz": 365}, "Rh": {"Vzz_1e21_V_per_m2": -3.68, "asymmetry": 0.0}, "Al": {"Vzz_1e21_V_per_m2": 0.52, "asymmetry": 0.0, "Vzz_axis": "along ⟨111⟩", "isotope": "27Al", "quadrupole_coupling_size_MHz": 1.86, "highest_NQR_line_MHz": 0.558}, "C": {"Vzz_1e21_V_per_m2": -0.38, "asymmetry": 0.0}}}, "structure": {"origin_choice": 2, "cell": {"a": 11.685}, "sites": [["Ta", "48f", 0.439, 0.125, 0.125], ["Rh", "16c", 0, 0, 0], ["Al", "32e", 0.2079, 0.2079, 0.2079], ["C", "16d", 0.5, 0.5, 0.5]], "relaxed_in": "r²SCAN", "starting_structure": "a guess, made by putting other elements into another crystal's structure, and relaxing or resizing it with learned potentials"}, "ground_state": {"method": "r²SCAN", "program": "dft", "energy_above_hull_meV_per_atom": 0, "magnetic_order": "none"}, "notes_on_the_results": {"notes": ["Among the atoms of Al, Vzz lies along 4 different directions.", "By Löwdin's projections, Al's p orbital along the axis of Vzz holds 0.81 electrons, and the two across it 0.85 each on average. These counts move charge from anions to cations, so they compare only between sites with like neighbours, and to about 0.03 electron. In our tests an imbalance of under 0.2 electron followed the gradient poorly.", "At Ta, Rh and C, a coarser mesh of k-points may change the gradient by up to a quarter, or by 0.04 × 10²¹ V/m² where it is small."]}, "run_times": {"this_property": ["r²SCAN single point with electric field gradients (28 atoms, 7×7×7 k-mesh): 8 s on 16 vCPUs (AMD EPYC).", "r²SCAN single point with electric field gradients (28 atoms, 5×5×5 k-mesh): 14 s on 4 vCPUs (AMD EPYC).", "r²SCAN single point (28 atoms, 6×6×6 k-mesh): 32 s on 4 vCPUs (AMD EPYC).", "Together these used 5.2 vCPU-minutes."]}}